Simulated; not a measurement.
{"material": "amorphous SiO₂/largely crystalline HfO₂ with an oxide layer of 75% Dy and 25% Nb", "family": "dipole layers between amorphous silica and largely crystalline hafnia", "design": {"dopant": "Dy", "codopant": "Nb", "share": 25}, "added_cations_1e14_per_cm2": {"Dy": 5.44, "Nb": 1.81}, "method": "Learned potentials made this structure. NEP89 quenched the two films, and PET-MAD relaxed them, and then, with every mass set to 25 u, melted the middle of the stack at 5000 K, held it at 3200 K for 4.5 ps, cooled it to 1400 K in 9 ps and then to 100 K, and relaxed it. r²SCAN in our DFT code at 500 eV (PAW, Γ point, dipole correction) then relaxed it for up to 12 steps, towards 0.12 eV/Å. Atoms tagged 0 stayed where the potentials put them, and those tagged 2 moved as one body. The undoped stacks' and crystalline oxides' values were calculated beforehand in our DFT code, with the same PAW files. A threshold shift is the vacuum step of a blank, which is the same stack with a layer of HfO₂, less this stack's. The learned potential is poor for open 4f shells, so it melted Y in place of Dy, and only the DFT relaxation tells the two apart. There Dy is trivalent, with its 4f electrons held in the core, so their levels are left out of the gap.", "check_against_measurements": "This method missed its check: for six elements, differences between mean shifts were 0.32 V off, where 0.25 was allowed and predicting no change gives 0.44. That supports a large change's direction, and not its size. The other quantities are unchecked. Measured with Dy alone, in other stacks: about −0.25 V from a 1 nm cap, of which an unknown share reached the interface (Van Elshocht et al., Journal of Vacuum Science and Technology B 27, 209, 2009). No measured shift was compared for Nb.", "limits": "There is no silicon channel, gate metal or fixed charge, and the layer was put at the interface by hand. The potentials have no explicit long-range electrostatics. PET-MAD's energies favour large dipoles more than r²SCAN's do, so it probably exaggerates differences between layers. The slab's free faces can set its gap. The melt's height is fixed by an assumed volume for each oxide, which the added thickness mostly repeats.", "note": "This is one small glass. Its step scatters from glass to glass by 0.6 to 1.2 V, depending on the layer, so only the mean of many is a prediction. A state's shares are as our DFT code divides it among the atoms, and another division would give other shares.", "caution": "Some of these results are doubtful; see the notes after them.", "zero_of_the_shifts": "The blank only adds HfO₂ to HfO₂, which should shift nothing, yet its vacuum step lies 0.26 ± 0.05 V from that of the stack with no layer, for an unknown cause. So the zero of these shifts is unsure by about that much, and those from the blank were mostly more negative than the measured ones.", "threshold_shift_of_all_cells_V": {"mean": -0.32, "standard_error": 0.066, "cells": 128, "mean_from_the_stack_with_no_layer": -0.056}, "r2SCAN": {"vacuum_step_hafnia_less_silica_eV": -1.452, "slab_gap_eV": 3.206, "highest_filled_state_shares": {"Si": 0.0, "O": 0.93, "Hf": 0.05, "Nb": 0.0, "Dy": 0.01}, "lowest_empty_state_shares": {"Si": 0.01, "O": 0.32, "Hf": 0.03, "Nb": 0.62, "Dy": 0.02}, "threshold_shift_V": -0.569, "largest_force_left_eV_per_angstrom": 0.085, "dopants": {"Dy": {"effective_coordination_number": 5.41, "oxygen_bond_angstrom": 2.25, "share_of_its_oxygens_on_Si": 0.39, "share_of_its_oxygens_on_Hf": 0.57}, "Nb": {"effective_coordination_number": 4.6, "oxygen_bond_angstrom": 1.939, "share_of_its_oxygens_on_Si": 0.55, "share_of_its_oxygens_on_Hf": 0.45}}, "Si_O_Si_bridges": 41, "oxygens_on_one_Si": 14, "O_O_bonds": 0}, "structure_from_the_learned_potentials": {"cell_angstrom": [10.5, 10.5, 29.0], "elements": "Si O O Si O O Si O O O O O O O O O O O Si Si O Si O O O O Si Si O O Si O O Si Si O Si O Si Si O O O O Si Si O O O O O O O Si Si O O O Si Si Si O O Si O O O Si O O O Si O Hf Hf O Hf O O O Hf O O Hf O O O O O O Hf Hf Hf O O O O Hf O Hf Hf O O Hf Hf O O Hf O Hf Hf O Hf O Hf O Hf O O O O O Hf O O Hf O O O Hf O O O O O O O O O O O Hf O Hf O Nb O O Dy O O O O Dy O Dy O O O O Dy Dy O Nb O Dy", "tags": "1101100101110010011011110110010001000101000001111001001000110110100010101112221221122122211212112222111212211222211211112211221211212112212211121111111111111111111111", "positions_angstrom": [[4.101, 8.009, 10.447], [3.286, 6.841, 9.687], [6.627, 9.704, 5.406], [8.796, 8.285, 13.831], [5.551, 7.234, 10.583], [6.718, 4.893, 7.6], [4.509, 2.993, 8.313], [5.905, 2.882, 9.135], [7.6, 8.615, 7.697], [0.6, 1.088, 12.836], [7.489, 7.566, 14.651], [6.883, 9.707, 10.363], [5.556, 5.339, 5.262], [1.045, 4.351, 5.923], [4.106, 9.479, 9.723], [8.348, 3.036, 8.263], [1.243, 9.675, 5.536], [7.152, 4.893, 10.144], [10.394, 1.082, 11.346], [0.204, 8.68, 6.313], [0.896, 4.959, 12.791], [7.468, 10.391, 11.788], [3.41, 8.315, 11.858], [7.099, 6.087, 12.381], [4.457, 6.346, 7.382], [8.803, 0.794, 11.554], [2.301, 4.239, 12.345], [7.862, 9.688, 6.482], [9.864, 2.401, 6.226], [2.058, 3.963, 10.754], [4.021, 10.445, 8.422], [7.293, 3.114, 5.814], [2.915, 6.08, 5.289], [0.694, 3.655, 9.81], [3.371, 5.82, 8.445], [4.822, 3.277, 6.733], [7.117, 3.914, 8.843], [0.752, 0.14, 10.292], [1.555, 5.878, 6.179], [6.884, 6.359, 10.788], [3.652, 4.265, 8.862], [3.831, 10.454, 5.302], [1.917, 5.953, 7.76], [3.85, 1.557, 8.512], [6.113, 4.17, 6.261], [3.484, 8.892, 13.367], [8.048, 7.305, 10.11], [10.428, 2.54, 10.688], [8.054, 9.133, 12.687], [1.891, 1.73, 6.155], [5.171, 9.845, 7.44], [6.035, 2.73, 15.2], [8.015, 0.734, 6.971], [0.844, 2.901, 6.659], [7.149, 6.071, 13.99], [9.223, 9.119, 5.804], [2.683, 10.059, 7.587], [0.941, 3.118, 8.273], [0.26, 9.278, 9.51], [7.815, 8.796, 9.353], [2.395, 0.167, 6.1], [3.087, 2.202, 15.678], [9.555, 6.968, 13.264], [8.362, 2.306, 6.792], [0.775, 8.046, 10.359], [4.749, 7.971, 5.383], [0.517, 7.113, 5.921], [4.431, 6.442, 5.768], [9.178, 9.548, 9.602], [0.293, 8.938, 7.92], [10.298, 4.966, 9.79], [5.069, 9.499, 5.841], [7.492, 5.548, 18.192], [5.893, 1.883, 19.59], [8.722, 7.138, 18.592], [3.561, 8.979, 21.918], [4.678, 7.23, 22.207], [6.043, 0.228, 23.68], [2.773, 2.849, 13.107], [3.559, 5.484, 21.919], [4.676, 0.229, 22.204], [2.104, 8.715, 17.488], [7.05, 2.634, 17.97], [7.342, 8.973, 23.308], [3.561, 1.982, 21.917], [10.074, 7.264, 20.119], [8.811, 5.476, 21.919], [6.087, 1.974, 21.721], [8.486, 0.223, 23.73], [0.423, 2.958, 15.017], [0.942, 8.544, 15.754], [2.093, 8.978, 23.312], [0.85, 5.556, 19.501], [3.237, 3.731, 23.731], [2.071, 2.648, 18.255], [4.189, 7.133, 16.301], [8.486, 3.722, 23.729], [4.676, 3.732, 22.205], [8.49, 7.225, 23.736], [7.338, 1.973, 23.306], [0.644, 1.883, 19.446], [7.348, 8.504, 17.833], [4.903, 0.204, 20.137], [2.09, 1.98, 23.307], [3.418, 7.282, 18.201], [0.794, 3.73, 23.681], [8.812, 8.973, 21.918], [0.916, 9.041, 19.531], [4.728, 9.021, 18.043], [9.93, 7.225, 22.21], [9.926, 3.725, 22.206], [0.841, 8.968, 21.728], [7.341, 5.474, 23.308], [10.004, 0.093, 20.06], [6.122, 8.986, 19.534], [3.242, 7.232, 23.738], [8.803, 0.012, 18.004], [7.281, 7.253, 20.036], [2.054, 7.371, 19.719], [10.02, 8.851, 17.933], [6.089, 8.971, 21.724], [6.049, 7.225, 23.681], [3.352, 3.732, 17.222], [0.005, 3.746, 20.063], [6.044, 3.728, 23.679], [2.09, 5.48, 23.311], [9.941, 1.567, 17.913], [0.837, 1.973, 21.723], [2.488, 5.354, 18.238], [6.199, 1.394, 16.57], [6.088, 5.475, 21.723], [0.637, 6.676, 15.843], [0.838, 5.474, 21.725], [10.079, 5.752, 18.07], [3.27, 10.472, 13.476], [3.236, 0.231, 23.73], [8.81, 1.972, 21.915], [7.238, 0.252, 19.264], [0.799, 7.224, 23.686], [0.795, 0.23, 23.68], [5.201, 3.733, 20.123], [6.036, 5.539, 19.569], [4.762, 7.106, 19.828], [9.926, 0.224, 22.206], [9.724, 9.073, 14.856], [1.529, 1.669, 14.447], [4.898, 0.114, 15.732], [2.381, 8.001, 14.273], [5.87, 8.684, 16.026], [4.623, 1.898, 17.923], [7.67, 0.126, 16.345], [5.029, 4.865, 17.737], [1.961, 0.216, 19.276], [10.375, 6.437, 11.252], [3.415, 5.384, 12.846], [4.715, 1.556, 13.731], [3.028, 4.926, 15.507], [8.145, 5.033, 14.743], [6.282, 0.67, 12.543], [5.708, 5.642, 14.65], [3.028, 0.408, 17.322], [10.385, 5.138, 14.702], [4.819, 8.168, 13.998], [3.814, 6.276, 14.561], [1.415, 0.173, 15.65], [6.829, 4.401, 16.514]]}, "structure_after_r2SCAN": {"cell_angstrom": [10.5, 10.5, 29.0], "elements": "Si O O Si O O Si O O O O O O O O O O O Si Si O Si O O O O Si Si O O Si O O Si Si O Si O Si Si O O O O Si Si O O O O O O O Si Si O O O Si Si Si O O Si O O O Si O O O Si O Hf Hf O Hf O O O Hf O O Hf O O O O O O Hf Hf Hf O O O O Hf O Hf Hf O O Hf Hf O O Hf O Hf Hf O Hf O Hf O Hf O O O O O Hf O O Hf O O O Hf O O O O O O O O O O O Hf O Hf O Nb O O Dy O O O O Dy O Dy O O O O Dy Dy O Nb O Dy", "tags": "1101100101110010011011110110010001000101000001111001001000110110100010101112221221122122211212112222111212211222211211112211221211212112212211121111111111111111111111", "positions_angstrom": [[4.045, 8.014, 10.383], [3.226, 6.843, 9.659], [6.627, 9.704, 5.406], [8.617, 8.308, 13.661], [5.503, 7.265, 10.461], [6.718, 4.893, 7.6], [4.509, 2.993, 8.313], [5.904, 2.879, 9.134], [7.6, 8.615, 7.697], [0.378, 1.057, 12.705], [7.327, 7.592, 14.493], [6.797, 9.732, 10.213], [5.556, 5.339, 5.262], [1.045, 4.351, 5.923], [4.072, 9.503, 9.724], [8.348, 3.036, 8.263], [1.243, 9.675, 5.536], [7.115, 4.89, 10.131], [10.225, 1.159, 11.206], [0.204, 8.68, 6.313], [0.755, 5.006, 12.697], [7.323, 10.446, 11.63], [3.286, 8.275, 11.752], [6.924, 6.098, 12.292], [4.457, 6.346, 7.382], [8.628, 0.884, 11.369], [2.142, 4.28, 12.207], [7.862, 9.688, 6.482], [9.864, 2.401, 6.226], [1.899, 4.126, 10.609], [4.021, 10.445, 8.422], [7.293, 3.114, 5.814], [2.915, 6.08, 5.289], [0.543, 3.745, 9.723], [3.371, 5.82, 8.445], [4.822, 3.277, 6.733], [7.117, 3.914, 8.843], [0.633, 0.274, 10.148], [1.555, 5.878, 6.179], [6.809, 6.369, 10.71], [3.652, 4.265, 8.862], [3.831, 10.454, 5.302], [1.917, 5.953, 7.76], [3.85, 1.557, 8.512], [6.113, 4.17, 6.261], [3.317, 8.902, 13.227], [8.001, 7.297, 10.076], [10.296, 2.658, 10.654], [7.898, 9.204, 12.546], [1.891, 1.73, 6.155], [5.171, 9.845, 7.44], [5.847, 2.665, 14.874], [8.015, 0.734, 6.971], [0.844, 2.901, 6.659], [6.963, 6.097, 13.88], [9.223, 9.119, 5.804], [2.683, 10.059, 7.587], [0.941, 3.118, 8.273], [0.239, 9.326, 9.492], [7.782, 8.783, 9.325], [2.395, 0.167, 6.1], [2.946, 2.15, 15.391], [9.386, 7.001, 13.092], [8.362, 2.306, 6.792], [0.802, 8.15, 10.388], [4.749, 7.971, 5.383], [0.517, 7.113, 5.921], [4.431, 6.442, 5.768], [9.151, 9.485, 9.635], [0.293, 8.938, 7.92], [10.123, 5.038, 9.636], [5.069, 9.499, 5.841], [7.29, 5.338, 17.955], [5.67, 1.744, 19.259], [8.463, 6.966, 18.256], [3.274, 8.815, 21.566], [4.392, 7.066, 21.855], [5.756, 0.064, 23.328], [2.542, 2.837, 12.883], [3.273, 5.32, 21.567], [4.389, 0.065, 21.853], [1.903, 8.646, 17.301], [6.839, 2.494, 17.648], [7.055, 8.809, 22.956], [3.274, 1.817, 21.565], [9.796, 7.092, 19.761], [8.524, 5.312, 21.567], [5.801, 1.809, 21.369], [8.199, 0.059, 23.378], [0.279, 2.94, 14.868], [0.718, 8.523, 15.597], [1.806, 8.814, 22.96], [0.57, 5.392, 19.144], [2.95, 3.567, 23.379], [1.838, 2.461, 17.927], [3.955, 7.065, 16.087], [8.199, 3.558, 23.377], [4.389, 3.568, 21.853], [8.204, 7.061, 23.384], [7.052, 1.809, 22.954], [0.368, 1.727, 19.087], [7.151, 8.383, 17.541], [4.649, 0.078, 19.78], [1.804, 1.816, 22.955], [3.164, 7.142, 17.957], [0.508, 3.566, 23.329], [8.526, 8.809, 21.566], [0.67, 8.9, 19.202], [4.498, 8.892, 17.779], [9.643, 7.061, 21.858], [9.639, 3.561, 21.854], [0.555, 8.804, 21.376], [7.054, 5.31, 22.956], [9.713, -0.08, 19.692], [5.895, 8.859, 19.226], [2.956, 7.068, 23.386], [8.553, -0.165, 17.658], [7.021, 7.103, 19.706], [1.766, 7.201, 19.428], [9.82, 8.697, 17.555], [5.802, 8.807, 21.372], [5.762, 7.061, 23.329], [3.131, 3.606, 16.943], [-0.283, 3.585, 19.699], [5.758, 3.564, 23.327], [1.804, 5.316, 22.959], [9.706, 1.376, 17.532], [0.551, 1.809, 21.371], [2.244, 5.197, 17.966], [5.97, 1.314, 16.23], [5.802, 5.311, 21.371], [0.595, 6.639, 15.608], [0.552, 5.31, 21.373], [9.851, 5.609, 17.661], [3.065, 10.479, 13.266], [2.95, 0.067, 23.378], [8.523, 1.808, 21.563], [7.006, 0.11, 18.945], [0.512, 7.06, 23.334], [0.508, 0.066, 23.329], [4.924, 3.577, 19.781], [5.774, 5.387, 19.253], [4.498, 6.958, 19.543], [9.64, 0.06, 21.854], [9.534, 9.091, 14.698], [1.344, 1.627, 14.272], [4.63, 0.038, 15.503], [2.216, 8.007, 14.103], [5.646, 8.639, 15.793], [4.416, 1.832, 17.608], [7.372, -0.025, 16.027], [4.795, 4.778, 17.44], [1.702, 0.091, 19.05], [10.321, 6.493, 11.134], [3.306, 5.376, 12.636], [4.479, 1.598, 13.421], [2.831, 4.857, 15.254], [7.968, 5.056, 14.615], [6.1, 0.706, 12.33], [5.52, 5.675, 14.52], [2.849, 0.307, 17.124], [10.199, 5.094, 14.59], [4.655, 8.174, 13.832], [3.58, 6.269, 14.37], [1.262, 0.122, 15.466], [6.592, 4.298, 16.231]]}, "notes_on_the_results": {"known_limit": "Where our DFT code holds a lanthanide's 4f shell in the core, it uses pslibrary's PAW files with an added f projector. That projector was set by agreement with VASP, so a repeat in VASP isn't wholly independent. "}, "run_times": ["melt and quench of 2 cells with the learned potential PET-MAD, 64 runs (166 atoms): 2,020 to 5,031 s each on 4 vCPUs (AMD EPYC, Intel Xeon).", "r²SCAN relaxation in our DFT code, 128 runs (166 atoms): 117 to 952 s each on 16 vCPUs (AMD EPYC, Intel Xeon).", "HSE06 single point in our DFT code, 4 runs (166 atoms): 514 to 1,185 s each on 16 vCPUs (AMD EPYC, Intel Xeon)."]}